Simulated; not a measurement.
{"formula": "CdUO4", "space_group": "Cmmm", "property": "refractive index and optical absorption", "method": {"name": "r²SCAN with spin–orbit coupling, by independent particles, with the shift that would give HSE06's gap without the coupling, and without excitons, local fields or phonons", "program": "dft", "known_error": "In our tests it missed 15 measured gaps of compounds of Tl, Pb or Bi by 0.4 eV on average, mostly too low, and eight refractive indices were 4% too high."}, "notes": ["Each transition is smeared by 0.1 eV, which limits how well an onset is placed.", "The remaining notes are on the crystal's structure and ground state.", "Where empty 5f levels set the gap, that in r²SCAN can be far narrower than a hybrid functional's, and we haven't tested it against measurement.", "With spin–orbit coupling a gap in r²SCAN is usually too narrow, so it needn't be nearer the real one than the gap without."], "caution": "Some of these results are doubtful; see the notes after them.", "values": {"refractive_index_at_long_wavelengths": 2.1, "electronic_permittivity": 4.42, "refractive_index_at_589_nm": 2.17, "refractive_index_at_589_nm_by_polarisation": {"along a": 2.21, "along b": 1.99, "along c": 2.29}, "birefringence_at_long_wavelengths": 0.262, "birefringence_at_589_nm": 0.298, "abbe_number": 23, "onset_of_direct_absorption_at_1_per_μm_eV": 3.69, "onset_above_band_gap_eV": 0.12, "onset_of_direct_absorption_at_10_per_μm_eV": 4.1, "direct_absorption_at_589_nm_per_μm": 0, "efficiency_of_an_ideal_solar_cell_0.5_μm_thick_by_direct_absorption_percent": 0.6}, "structure": {"cell": {"a": 6.871, "b": 7.059, "c": 3.526}, "sites": [["Cd", "2a", 0, 0, 0], ["U", "2c", 0.5, 0, 0.5], ["O", "4h", 0.217, 0, 0.5], ["O", "4i", 0, 0.32, 0]], "relaxed_in": "r²SCAN", "starting_structure": "a measured one from the Crystallography Open Database"}, "ground_state": {"method": "r²SCAN", "program": "dft", "energy_above_hull_meV_per_atom": 0, "magnetic_order": "none"}, "notes_on_the_results": {"notes": ["Every transition is moved up by 1.64 eV, which without the coupling would make the least direct gap 3.91 eV, as in HSE06. The coupling narrows r²SCAN's least direct gap by 0.34 eV, to 1.93 eV, which the shift makes 3.57 eV. It narrows r²SCAN's band gap by 0.29 eV, and the same change turns the 3.86 eV in HSE06 into 3.57 eV.", "Some polarisation reaches 1 per μm at 3.63 eV, and at 3.87 eV all of them do, a spread of 0.24 eV. By axis, it is first reached at 3.87 eV along a, 3.74 eV along b and 3.63 eV along c.", "Up to 11 eV, the mean ε₂, smoothed, has peaks of 3.3 at 5.0 eV and 6.5 at 8.3 eV.", "Without the coupling, by the same functional and shift, absorption would reach 1 per μm at 4.03 eV, which is 0.17 eV above its band gap of 3.86 eV; the spread between polarisations would be 0.43 eV; the index at 589 nm would be 2.18; the Abbe number would be 23.7; a film's efficiency would be 0.0%.", "With an empty 5f shell, the real absorption can begin far under HSE06's gap. UO₃'s begins about 1 eV under it (Wei et al., Chem. Sci. 16, 6744, 2025), and uranyl salts absorb from 2.5 eV (Skrodzki et al., Sci. Rep. 8, 11629, 2018), though our HSE06 gives UO₂F₂ a gap of 5.0 eV. r²SCAN misplaces the f levels of uranium, so the transitions from or to them are unreliable."]}, "run_times": {"this_property": ["r²SCAN single point (6 atoms, 120 k-points): 6 s on 4 vCPUs (AMD EPYC).", "HSE06 single point with band energies (6 atoms, 128 k-points, bands at 1 k-point): 21 s on 16 vCPUs (AMD EPYC).", "r²SCAN+SOC single point with band energies (6 atoms, 120 k-points, with a search for the band edges over many further k-points): 22 s on 16 vCPUs (AMD EPYC).", "r²SCAN+SOC single point with independent-particle optics (6 atoms, 192 k-points, 24,000-point k-mesh for the optics, 62 empty bands): 13 min on 32 vCPUs (AMD EPYC).", "r²SCAN single point with independent-particle optics (6 atoms, 192 k-points, 24,000-point k-mesh for the optics, 31 empty bands): 2.4 min on 16 vCPUs (AMD EPYC).", "r²SCAN single point with independent-particle optics (6 atoms, 180 k-points, 31 empty bands): 1.7 min on 4 vCPUs (AMD EPYC).", "Together these used 7.7 vCPU-hours."]}}